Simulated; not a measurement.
{"title": "Diffusion of Cr through Ti₃SiC₂, by Si vacancies", "series": ["Cr in conducting carbides, on a non-metal's site", "Guests in Ti₃SiC₂, on the Si site"], "method": "Plane-wave PAW DFT in our DFT code, in a neutral periodic cell of the ideal crystal, of fixed size, at 0 K, with no zero-point energy or spin–orbit coupling. The learned potential PET-OMat-S 1.0 proposed starting structures, and gives none of the values. r²SCAN relaxed them with quicker settings: a 2×2×2 k-mesh, a smearing of 0.2 eV, coarser grids, larger cores for a host's late metals, and plane waves that fade out around 390 eV. r²SCAN's energies are single points at those structures, on a 6×6×4 mesh (interpolated from a coarser one) with that cutoff at 510 eV and a search for lower electronic and magnetic states, and are extrapolated from a smearing of 0.1 eV to none. PBEsol, RPBE and optB86b-vdW gave single points on the coarse mesh, with spin only where r²SCAN has moments and with those structures stretched to each one's own lattice, and take r²SCAN's correction for the mesh.", "search": "The potential found 8 forms and tried 87 paths between them. r²SCAN then made 9 relaxations, screened the saddles that could matter by single points, and made 4 climbing-image elastic bands, from bent starts. No saddle's vibrations were calculated. The search allows one vacancy, within 6.1 Å of the guest, and at most one host atom on a wrong site, so it leaves out clusters of vacancies. This is diffusion through the perfect lattice, while in a real film grain boundaries are often much faster.", "definitions": "The migration barrier is the highest saddle of the lowest path found on which the guest can travel without end, over the defect's lowest form. The pair has to travel as a whole, so the vacancy must also get round the guest, or leave it and come back. A binding energy is positive where the two attract. The activation energies are the highest saddle over the lone guest on its site, with and without the cost of making the vacancy, and hold at low temperature while few guests are paired. But where a vacancy costs less than the binding energy, most guests on these sites are paired in equilibrium, so the one with equilibrium vacancies counts from the pair, and equals the migration barrier. Clusters aren't allowed for. A guest that prefers another sort of site has to pay that difference too. A removed host atom joins its own pure element (hexagonal close-packed Ti; diamond-cubic Si; diamond), so energies for different sites aren't for one equilibrium. A relaxation volume is by how much the defect would swell the crystal at a fixed shape (which the bulk modulus also assumes), and directions are on the conventional cell's three axes.", "known_errors": "Against measurements, the main method's activation energies with equilibrium vacancies, taken at a pure element's chemical potential or midway between the two and not at these records' narrower limits, were 51% off on average (2.25 eV, and at worst 101% too high, for Mo in MoSi₂) for 10 cases in TiC, ZrC, NbC, NiAl, MoSi₂, TiSi₂, CoSi₂ and TiN, and 9 were too high. That misses our mark for the values. The other functionals erred alike. The cell's size and the search's limits explain a part. The rest, which wasn't tested, is probably that real samples are off stoichiometry, and diffuse by clusters of defects or along boundaries. So diffusion in a real film may be many decades faster. The barrier wasn't checked apart from the other terms. In tests, a final mesh 1.6 times as dense moved 9 barriers by 0.01 eV on average (0.4% of their size, and 0.03 eV at most), and 21 vacancies' formation energies by 0.03 eV on average (1.4% of their size, and 0.13 eV at most). Cells of twice the size moved 14 barriers by 0.09 eV on average (3.0% of their size, and 0.39 eV at most), and 12 vacancies' formation energies by 0.07 eV on average (2.3% of their size, and 0.29 eV at most). VASP in our DFT code's place moved 7 barriers by 0.01 eV on average (0.3% of their size, and 0.02 eV at most), and 4 vacancies' formation energies by 0.01 eV on average (0.3% of their size, and 0.02 eV at most). The search can miss a lower path or form. Of 53 routes that a test searched again, twice as hard and with other potentials, 4 ended with a saddle or a resting form over 0.1 eV lower, and 2 with one that much higher, by up to 23% of the barrier. Binding energies are less sure in proportion. The denser mesh moved 7 of them by 0.03 eV on average (9% of their size, and 0.06 eV at most), and the larger cells moved 10 by 0.04 eV (10%, and 0.14 eV at most).", "host": {"name": "Ti₃SiC₂", "structure": "layered MAX phase", "space_group": "P6_3/mmc (194)", "r²SCAN lattice constants, Å": [3.067, 3.067, 17.681], "r²SCAN bulk modulus, GPa": 193, "supercell": "192 sites, at least 12.27 Å from their images", "formation energy, eV per atom": {"r²SCAN": -0.97, "PBEsol": -0.93, "RPBE": -0.86, "optB86b-vdW": -0.93}, "r²SCAN mean Bader charges, e": {"Ti": 1.63, "Si": -1.05, "C": -1.92}}, "values": {"migration barrier, eV": {"r²SCAN": 0.79, "PBEsol": 0.85, "RPBE": 0.75, "optB86b-vdW": 0.77}, "vacancy's formation energy, eV": {"against pure Si": {"r²SCAN": 2.04, "PBEsol": 2.48, "RPBE": 1.96, "optB86b-vdW": 2.3}}, "activation energy with equilibrium vacancies, eV": {"against pure Si": {"r²SCAN": 2.87, "PBEsol": 3.31, "RPBE": 2.72, "optB86b-vdW": 3.09}}, "binding energy of the lowest pair, eV": {"r²SCAN": -0.04, "PBEsol": 0.02, "RPBE": -0.01, "optB86b-vdW": -0.02}, "activation energy at a fixed concentration of vacancies, eV": {"r²SCAN": 0.83, "PBEsol": 0.83, "RPBE": 0.76, "optB86b-vdW": 0.79}, "r²SCAN binding energy of a pair 5.31 Å apart, eV": -0.04, "the path's highest hop that moves the guest": {"in which": "the guest moves 3.21 Å", "its top over the lowest pair, eV": {"r²SCAN": 0.79, "PBEsol": 0.69, "RPBE": 0.7, "optB86b-vdW": 0.64}}, "directions": "That barrier is for travel within the (0 0 1) plane or any equivalent. No way in all three dimensions was established. A vacancy that goes further than 6.1 Å from the guest wasn't tried, and might open more directions at that barrier.", "agreement": "r²SCAN, PBEsol, RPBE and optB86b-vdW put the migration barrier from 0.75 to 0.85 eV, a spread of 13% of r²SCAN's value."}, "rates": {"about": "Each is log₁₀ of a rate in s⁻¹, as ν exp(−E/kT) with that functional's energy. ν is 2.3 THz, the frequency in a sine-shaped well of the limiting hop's r²SCAN height, length and mass. That leaves out the entropy and the number of equivalent hops, which can add two or more decades, and an error of 0.1 eV is 0.75 decades at 400 °C.", "one pair's passages over the highest saddle": {"100 °C": {"r²SCAN": 1.7, "PBEsol": 0.9, "RPBE": 2.2, "optB86b-vdW": 2.0}, "400 °C": {"r²SCAN": 6.5, "PBEsol": 6.0, "RPBE": 6.8, "optB86b-vdW": 6.6}, "800 °C": {"r²SCAN": 8.7, "PBEsol": 8.4, "RPBE": 8.8, "optB86b-vdW": 8.7}}}, "the lowest form, in r²SCAN": {"form": "The guest is on a site of Si, 0.01 Å from its centre. Empty site: Si (5.3 Å from the guest).", "guest's nearest atoms' distances, Å": {"Ti": [2.75, 2.75, 2.75, 2.75, 2.77, 2.77], "Si": [2.8, 2.81, 2.82, 2.84, 2.85, 2.86]}, "guest's Bader charge, e": -0.14, "guest's Bader volume, Å³": 15.7, "guest's moment, μB": 3.06, "relaxation volume, Å³": 5.0, "guest's moment in the other methods, μB": {"PBEsol": 1.6, "RPBE": 2.48, "optB86b-vdW": 1.89}, "atoms around the guest (x y z from it, Å)": "Ti 1.51 0.88 2.13; Ti 1.51 0.88 -2.13; Ti 0.00 -1.75 2.13; Ti 0.00 -1.75 -2.13; Ti -1.53 0.89 2.13; Ti -1.53 0.89 -2.13; Si -1.47 -2.38 0.00; Si -2.81 -0.06 0.00; Si 1.40 -2.45 0.00; Si -1.43 2.45 0.00; Si 2.85 -0.01 0.00; Si 1.41 2.49 0.00"}, "the highest saddle, in r²SCAN": {"on a hop in which": "the guest moves 3.21 Å", "guest's nearest atoms' distances, Å": {"Ti": [2.45, 2.45, 2.92, 2.92, 3.02, 3.02], "Si": [2.5, 2.63]}, "guest's Bader charge, e": -0.24, "guest's Bader volume, Å³": 20.2, "guest's moment, μB": 3.18, "relaxation volume, Å³": 3.9, "atoms around the guest (x y z from it, Å)": "Ti -0.95 -0.67 -2.16; Ti -0.95 -0.67 2.16; Si 2.22 1.14 0.00; Si -2.22 -1.42 0.00; Ti 0.64 1.99 -2.04; Ti 0.64 1.99 2.04; Ti 2.15 -0.63 -2.03; Ti 2.15 -0.63 2.03; C 0.62 0.23 -3.17; C 0.62 0.23 3.17"}, "path": {"about": "Energies here are r²SCAN's with the quicker settings, over form A, which is the lowest with the final ones. These hops can be repeated without end, and each round advances the guest by 2.66 Å along [1 2 0] on average.", "forms": {"A": {"energy, eV": 0.0, "form": "The guest is on a site of Si, 0.01 Å from its centre. Empty site: Si (5.3 Å from the guest)."}, "B": {"energy, eV": 0.15, "form": "The guest is on a site of Si, 0.07 Å from its centre. Empty site: Si (3.1 Å from the guest)."}}, "hops": [{"from": "A", "to": "B", "in which": "an atom of Si moves 3.08 Å", "top, eV": 0.73}, {"from": "B", "to": "B", "in which": "the guest moves 3.21 Å", "top, eV": 0.74}, {"from": "B", "to": "B", "in which": "an atom of Si moves 2.84 Å", "top, eV": 0.73}, {"from": "B", "to": "A", "in which": "an atom of Si moves 3.08 Å", "top, eV": 0.73}]}, "run_times": ["r²SCAN relaxation of the perfect supercell, in our DFT code (192 atoms): 189 s on 16 vCPUs (AMD EPYC).", "r²SCAN single points at the full cutoff, on the fine mesh with a search for lower electronic states, and on the coarse mesh, in our DFT code, 2 runs (191 to 192 atoms): 57 to 83 s each on one H200.", "single points in PBEsol, RPBE, optB86b-vdW, in our DFT code, 2 runs (191 to 192 atoms): 370 to 591 s each on 8 vCPUs (AMD EPYC).", "relaxations of a reference crystal or molecule in each functional, in our DFT code, 10 runs (2 to 12 atoms): 5 to 91 s each on 8 vCPUs (AMD EPYC).", "a search for forms and paths with the learned potential PET-OMat-S 1.0, which only proposes structures (191 atoms): 1,094 s on 8 vCPUs (Intel Xeon).", "a stretch of the search for the lowest path, which is many r²SCAN relaxations and elastic bands, in our DFT code (191 atoms): 507 s on one H100.", "r²SCAN single points at the full cutoff, on the fine mesh with a search for lower electronic states, and on the coarse mesh, in our DFT code, 5 runs (191 to 192 atoms): 52 to 67 s each on one H100.", "single points in PBEsol, RPBE, optB86b-vdW, in our DFT code, 2 runs (191 to 192 atoms): 55 to 218 s each on one H100.", "a search for single sites' forms with the learned potential PET-OMat-S 1.0, which only proposes structures, 2 runs (191 to 192 atoms): 106 to 1,335 s each on 4 vCPUs (AMD EPYC).", "r²SCAN relaxations of one site, in our DFT code, 2 runs (191 to 192 atoms): 210 to 939 s each on 8 vCPUs (AMD EPYC, AMD EPYC 9755)."]}